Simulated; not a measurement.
{"formula": "Y2Pt2In", "space_group": "P4/mbm", "property": "phonon-limited electrical resistivity", "method": {"name": "Harmonic phonons and their coupling to the electrons by linear response in r²SCAN, without spin–orbit coupling, and then the Boltzmann equation, whose result our own script scales to the converged plasma energy", "program": "dft", "known_error": "In our tests it gave 0.35 to 1.6 times the measured resistivities of 37 compounds, and typically 0.85 times."}, "notes": ["The mesh of phonons stands for a supercell 13 Å wide. The electrons' smearing of 0.4 eV, with which the phonons were calculated, can hide a weak charge-density wave. For the sums over the Fermi surface, the phonons and their coupling were interpolated onto a much denser mesh.", "The resistivity that is given without an axis is the inverse of the conductivity's mean over directions, the mean free path is a mean too, and the plasma energy a root mean square.", "Spin–orbit coupling is left out, which may matter with Pt.", "In our tests on 20 superconductors, λ in r²SCAN was typically 1.5 times the value inferred from experiment."], "caution": "Some of these results are doubtful; see the notes after them.", "structure": {"cell": {"a": 7.738, "c": 3.671}, "sites": [["Y", "4g", 0.1705, 0.6705, 0], ["Pt", "4h", 0.37, 0.87, 0.5], ["In", "2b", 0, 0, 0.5]], "relaxed_in": "r²SCAN", "starting_structure": "a calculated one from the Materials Cloud three-dimensional crystals database, as copied in the data set Massive Atomic Diversity"}, "values": {"resistivity_300K_microohm_cm": 34, "resistivity_by_axis_300K_microohm_cm": {"a": 34, "c": 34}, "resistivity_rise_300K_percent_per_K": 0.34, "resistivity_77K_microohm_cm": 7.1, "resistivity_of_8nm_wire_along_best_of_three_axes_300K_microohm_cm": 41, "current_weighted_mean_free_path_300K_nm": 5.0, "drude_lifetime_300K_fs": 7.6, "electronic_thermal_conductivity_by_wiedemann_franz_300K_W_per_m_K": 21, "plasma_energy_eV": 4.4, "plasma_energy_by_axis_eV": {"a": 4.2, "c": 4.6}, "root_mean_square_fermi_speed_1e6_m_per_s": 0.52, "states_of_both_spins_at_fermi_level_per_eV_per_atom": 0.59, "electron_phonon_coupling_lambda": 0.56, "transport_electron_phonon_coupling": 0.57, "phonon_energy_below_which_half_of_the_transport_coupling_lies_meV": 9.0, "phonon_energy_below_which_half_of_the_resistivity_at_77K_lies_meV": 8.4}, "ground_state": {"method": "r²SCAN", "program": "dft", "energy_above_hull_meV_per_atom": 30, "magnetic_order": "none"}, "notes_on_the_results": {"notes": ["In μΩ cm, the resistivity is 1207 times the transport coupling, λ_tr, over the square of the plasma energy in eV, times 0.98 for how fully 300 K excites the phonons, and times 0.95 for the rest: the current favours the states that scatter least, and the bands change within kT of the Fermi level. The rise with temperature and the value at 77 K are by Ziman's formula, which at 77 K lay 10 to 80% above the full Boltzmann equation in our tests.", "The wire is a square one along c, the best of three directions at right angles, whose walls scatter every electron diffusely. Wires in other directions may differ: in our two tests on cubic metals, they gave up to 7% more in NiAl, and about twice as much in ReO₃.", "The mean free path isn't scaled to the converged plasma energy, and its convergence with the mesh for the Fermi surface wasn't checked. With an eighth of the points on the mesh for the Fermi surface, the resistivity comes out within 1%, and the wire's differs by 2%. The full mesh's density of states is within 3% of the converged one. The phonons' own mesh wasn't refined. At q = (0.5, 0, 0) and q = (0.5, 0, 0.5) in the reciprocal axes of the cell that is given, where a distortion would double the primitive cell, the phonons are merely interpolated, so an instability there could be missed.", "The remaining notes are on the crystal's structure and ground state.", "Learned potentials relaxed some other structures of this formula and put them higher, and DFT didn't calculate them, so one may still be lower."]}, "run_times": {"this_property": ["r²SCAN single point, 2 runs (10 atoms): 7 s (54 k-points) and 16 s (400 k-points) on 4 vCPUs (AMD EPYC).", "r²SCAN relaxation (10 atoms, 180 k-points, 4 steps): 6 s on 16 vCPUs (AMD EPYC).", "r²SCAN DFPT electron–phonon coupling with its ground state, Boltzmann resistivity and Eliashberg equations (10 atoms, 216 k-points, 8-point q-mesh, 4,096-point fine k- and q-mesh): 31 min on 60 vCPUs (Intel Xeon).", "Together these used 32 vCPU-hours."]}}